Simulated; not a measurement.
{"formula": "BaLaMn2O5", "space_group": "P4/mmm", "property": "magnetocrystalline anisotropy and orbital moments", "method": {"name": "r²SCAN with spin–orbit coupling, by second variation with a local stand-in for r²SCAN's exchange–correlation kernel in the spins' response", "program": "dft", "known_error": "On 20 ferromagnetic metals in our tests, given their measured structures and orders, it had the measured easy direction for 15 and the anisotropy constant within a factor of two for 10, but another order can reverse its sign."}, "notes": ["These values belong to the calculated collinear order, which may well not be the real one, and another order would have others.", "The finest k-mesh has 3,240 points, with 78 empty bands and a smearing of 0.1 eV.", "An element's sites are numbered as they come in the structure.", "The remaining notes are on the crystal's structure and ground state.", "r²SCAN+U can choose the wrong magnetic order, or give one to a crystal that really has none."], "caution": "The crystal's structure or ground state is in some doubt; see the notes after the results.", "values": {"anisotropy_constant_MJ_per_m3": null}, "structure": {"cell": {"a": 4.002, "c": 7.776}, "sites": [["Ba", "1a", 0, 0, 0], ["La", "1b", 0, 0, 0.5], ["Mn", "2h", 0.5, 0.5, 0.2577], ["O", "1c", 0.5, 0.5, 0], ["O", "4i", 0, 0.5, 0.301]], "relaxed_in": "r²SCAN+U (U = 1.7 eV on Mn)", "starting_structure": "a calculated one from the Alexandria database"}, "ground_state": {"method": "r²SCAN+U", "program": "dft", "energy_above_hull_meV_per_atom": 0, "magnetic_order": "antiferromagnetic", "kind_of_order_is_decided_in_this_method": false}, "notes_on_the_results": {"notes": ["None of the figures below is given as a value, since it is an oxide or a halide that comes out as a metal, which is often false and then spoils the anisotropy.", "Spin–orbit coupling is added to the collinear state by second variation. In r²SCAN the spin moments within atomic spheres are Mn ±3.57, O2 ±0.04 μB. This calculation leaves out the U, so its moments and gap differ from the ground state's.", "The easy axis comes out as c. Spins at right angles to it, along a, cost 0.005 meV per magnetic atom more, so K = 0.013 MJ/m³, to within about 0.136 from the k-points and their smearing.", "Orbital moments within atomic spheres, in second variation, with the spins along c and then along a, and positive where parallel to the atom's spin: Mn −0.015 and −0.004 μB.", "In the calculated order, spins are opposed in all of the Mn–Mn pairs at 3.77 Å and in 1/5 at 4.00 Å. The real crystal's pattern can be another.", "The remaining notes are on the crystal's structure and ground state.", "The crystal comes out as a metal with its U, which suits insulators: a U favours moments, and an order of charges or orbitals that would open a gap can be missed."]}, "run_times": {"this_property": ["r²SCAN single point with force-theorem magnetic anisotropy (9 atoms, 405 k-points, spin-polarised): 2.1 min on 4 vCPUs (Intel Xeon).", "r²SCAN single point with force-theorem magnetic anisotropy (9 atoms, 405 k-points, 3,240-point k-mesh for the non-self-consistent bands, spin-polarised): 67 s on 16 vCPUs (AMD EPYC).", "pymatgen, Ewald sums of magnetic dipoles: 2 s on 4 vCPUs (AMD EPYC).", "Together these used 27 vCPU-minutes."]}}